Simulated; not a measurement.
{"formula": "FeAl2B2", "space_group": "P4/mbm", "property": "optical response and colour of a metal", "method": {"name": "r²SCAN", "program": "dft", "known_error": "In our tests on 21 metals, its reflectance near 633 nm missed the measured one by 4 percentage points in the median, but by 19 to 28 in copper, TiN and AuAl₂, and in an earlier test by 38 in VN."}, "notes": ["The spectrum is that of independent particles, without local fields or spin–orbit coupling. The free electrons' damping isn't calculated, but taken as 0.1 eV. The transitions between bands are smeared by 0.1 eV, and their lifetimes, which would smooth peaks and dips, are left out.", "A reflectance is a flat surface's at normal incidence, and the colour is that of its mirror reflection in daylight. They and ε are means over polarisations. The film is free-standing and has that mean ε, and the sunlight is AM1.5G. The sphere is far smaller than the wavelength, and a value for a range is a mean over photon energy. The dip is the lowest clear local minimum from 390 to 750 nm, and its place is only rough.", "These are the figures of the magnetic order that is given, and can change much with that order. The plasma energy and colour can be far off if the moments are false.", "The lowest plasmon is taken as the first energy at which ε₁ rises through zero with an ε₂ under 2, or under 5 if that zero is sharp. The strongest peak of energy loss can lie far higher. Over 8 eV ε₁ often grazes zero, so the plasmon can be many eV wide, and another zero could have counted. Its energy hasn't been tested against measurement.", "The remaining notes are on the crystal's structure and ground state.", "r²SCAN puts the magnetic metals Cr, Fe and Co too low in energy beside many of their compounds, so one that has been made can seem unstable, most of all where that element is among its competing phases.", "r²SCAN can give a metal moments that are too large, or that the real one lacks, and can choose the wrong order."], "caution": "The crystal's structure or ground state is in some doubt; see the notes after the results.", "structure": {"cell": {"a": 5.497, "c": 3.153}, "sites": [["Fe", "2a", 0, 0, 0], ["Al", "4h", 0.1855, 0.6855, 0.5], ["B", "4g", 0.3906, 0.8906, 0]], "relaxed_in": "r²SCAN", "starting_structure": "a calculated one from the Alexandria database"}, "values": {"unscreened_plasma_energy_of_free_electrons_eV": 4.0, "least_unscreened_plasma_energy_over_polarisations_eV": 3.57, "polarisation_of_plasmon_and_onset": "along c", "lowest_plasmon_eV": 22.25, "interband_onset_eV": null, "reflectance_percent": {"450 nm": 45, "550 nm": 40, "633 nm": 44, "650 nm": 45}, "permittivity_at_633_nm": {"ε1": 7.7, "ε2": 15}, "dip_in_reflectance": {"wavelength_nm": 530, "reflectance_percent": 40}, "interband_ε2": {"0.5 eV": 20, "0.75 eV": 16, "1 eV": 14, "1.25 eV": 17, "1.5 eV": 15, "2 eV": 14, "3 eV": 18, "5 eV": 10}, "colour_CIELAB": {"L*": 71, "a*": 4, "b*": -4, "C*": 5}, "sunlight_absorbed_by_an_opaque_piece_percent": 53, "daylight_through_a_10_nm_film_percent": 31, "width_of_hyperbolic_range_eV": 0.0, "absorption_of_a_small_sphere_in_water_um2_per_um3": {"400 to 700 nm": 10, "700 to 1350 nm": 5.7}, "mean_interband_ε2_from_800_to_2500_nm": 16}, "ground_state": {"method": "r²SCAN", "program": "dft", "energy_above_hull_meV_per_atom": 66, "magnetic_order": "antiferromagnetic", "kind_of_order_is_decided_in_this_method": false}, "notes_on_the_results": {"notes": ["The free electrons' plasma energy is 4.00 eV (3.6 across c and 4.7 along c). The plasmon is given for light polarised along c, where the crystal conducts best. That polarisation's ε₁ first rises through zero at 0.99 eV, but with an ε₂ of 13 that is too damped to count as a plasmon. The lowest zero that is sharp, or has little loss, is the plasmon at 22.25 eV.", "Up to 8 eV, the mean ε₂ of the transitions between bands has local peaks of 21 at 0.5 eV, 18 at 1.3 eV, 21 at 3.2 eV and 12 at 6.2 eV. For light polarised along c, the ε₂ of the transitions between bands is already over 1 at 0.3 eV, the lowest energy that is looked at, so no onset is given. A clear window, in which it stays under 1 just above the plasmon, is looked for only where the plasmon lies under 5 eV.", "Between 0.5 and 5 eV, a small sphere of it in water absorbs with its most prominent peak at 2.18 eV, where its cross-section for each volume is 10 μm² per μm³ and ε is 3.1 + 9.7i for the polarisation that absorbs most. By 5 eV that cross-section has risen further, to 45. The sphere's plasmon needs ε₁ near −3.5 and a small ε₂.", "From 6.07 eV to 6.82 eV, ε₁ is negative for one polarisation and positive for another, and that is the widest of several such stretches. But to count as hyperbolic it has to be larger in size than ε₂ in both, and no such range is 0.05 eV wide. Within that stretch it comes nearest at 6.52 eV, where ε is −1.2 + 10i across c and 2.2 + 12i along c.", "The remaining notes are on the crystal's structure and ground state.", "The magnetic order is undecided, since the lowest states are too close to rank with confidence."]}, "run_times": {"this_property": ["r²SCAN single point with independent-particle optics (10 atoms, 900 k-points, 44 empty bands, spin-polarised): 4.5 min on 16 vCPUs (AMD EPYC)."]}}